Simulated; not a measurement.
{"formula": "RbSm3F10", "space_group": "Fm-3m", "property": "infrared spectrum", "method": {"name": "r²SCAN, from the harmonic vibrations at Γ and the Born charges", "program": "our DFT code", "known_error": "In our tests of r²SCAN on 200 measured infrared and Raman lines of 41 crystals, half of the frequencies were within 1.6% and nine in ten within 7%, soft ones worst, but no intensity was compared with a measurement; none of those tests used our PAW files with 4f in the core."}, "notes": ["Only a few kinds of bond are examined in naming a mode's motion, so it may also stretch others.", "The lines are at their harmonic, transverse frequencies. Stability away from Γ wasn't calculated. Intensities are areas, averaged over directions and for a mole of the formula as it's written. A relative one has the largest as 100, and is null where symmetry forbids the line. Only the main shares of the kinetic energy are given.", "The remaining notes are on the crystal's structure and ground state.", "Sm is calculated as trivalent, with its 4f electrons held in the core, so their moment and levels are left out. Its PAW file is pslibrary's, regenerated with an added f projector that was set by agreement with VASP.", "Sm's empty 4f level may really lie below the conduction band, and narrow the gap.", "The gap in r²SCAN is usually too narrow, unless a real 4f level lies inside it."], "structure": {"cell": {"a": 11.871}, "sites": [["Rb", "8c", 0.25, 0.25, 0.25], ["Sm", "24e", 0.2604, 0, 0], ["F", "32f", 0.3892, 0.3892, 0.3892], ["F", "48h", 0, 0.1659, 0.1659]], "relaxed_in": "r²SCAN", "starting_structure": "a measured one from the Crystallography Open Database"}, "values": {"infrared_active_lines": 7, "strongest_line_cm-1": 250, "its_intensity_km_per_mol": 1400, "total_intensity_km_per_mol": 3813, "highest_polar_longitudinal_frequency_cm-1": 529, "lines": [{"frequency_cm-1": 53, "symmetry": "T1g", "relative_intensity": null, "raman_active": false, "kinetic_energy": "Sm 69%, F 31%"}, {"frequency_cm-1": 67, "symmetry": "T2g", "relative_intensity": null, "raman_active": true, "kinetic_energy": "Rb 93%"}, {"frequency_cm-1": 74, "symmetry": "T1u", "relative_intensity": 6, "raman_active": false, "kinetic_energy": "Rb 85%"}, {"frequency_cm-1": 96, "symmetry": "T2u", "relative_intensity": null, "raman_active": false, "kinetic_energy": "F 53%, Sm 47%"}, {"frequency_cm-1": 107, "symmetry": "Eg", "relative_intensity": null, "raman_active": true, "kinetic_energy": "Sm 95%"}, {"frequency_cm-1": 129, "symmetry": "Eu", "relative_intensity": null, "raman_active": false, "kinetic_energy": "F 100%"}, {"frequency_cm-1": 131, "symmetry": "T1g", "relative_intensity": null, "raman_active": false, "kinetic_energy": "F 80%, Sm 20%"}, {"frequency_cm-1": 137, "symmetry": "T2g", "relative_intensity": null, "raman_active": true, "kinetic_energy": "Sm 50%, F 47%"}, {"frequency_cm-1": 146, "symmetry": "T1u", "relative_intensity": 38, "raman_active": false, "kinetic_energy": "F 57%, Sm 43%"}, {"frequency_cm-1": 166, "symmetry": "A2u", "relative_intensity": null, "raman_active": false, "kinetic_energy": "F 100%"}, {"frequency_cm-1": 173, "symmetry": "T2u", "relative_intensity": null, "raman_active": false, "kinetic_energy": "F 50%, Sm 50%"}, {"frequency_cm-1": 181, "symmetry": "T2g", "relative_intensity": null, "raman_active": true, "kinetic_energy": "F 95%"}, {"frequency_cm-1": 212, "symmetry": "T1u", "relative_intensity": 3, "raman_active": false, "kinetic_energy": "F 57%, Sm 41%"}, {"frequency_cm-1": 216, "symmetry": "Eg", "relative_intensity": null, "raman_active": true, "kinetic_energy": "F 100%"}, {"frequency_cm-1": 218, "symmetry": "A1g", "relative_intensity": null, "raman_active": true, "kinetic_energy": "Sm 95%"}, {"frequency_cm-1": 230, "symmetry": "T1u", "relative_intensity": 4, "raman_active": false, "kinetic_energy": "F 95%"}, {"frequency_cm-1": 247, "symmetry": "T2g", "relative_intensity": null, "raman_active": true, "kinetic_energy": "F 94%"}, {"frequency_cm-1": 250, "symmetry": "T1u", "relative_intensity": 100, "raman_active": false, "kinetic_energy": "F 64%, Sm 36%"}, {"frequency_cm-1": 252, "symmetry": "Eu", "relative_intensity": null, "raman_active": false, "kinetic_energy": "F 100%", "motion": "stretches Sm–F"}, {"frequency_cm-1": 258, "symmetry": "T1g", "relative_intensity": null, "raman_active": false, "kinetic_energy": "F 95%", "motion": "stretches Sm–F"}, {"frequency_cm-1": 273, "symmetry": "A1g", "relative_intensity": null, "raman_active": true, "kinetic_energy": "F 96%"}, {"frequency_cm-1": 285, "symmetry": "T2g", "relative_intensity": null, "raman_active": true, "kinetic_energy": "F 65%, Sm 35%"}, {"frequency_cm-1": 291, "symmetry": "A2u", "relative_intensity": null, "raman_active": false, "kinetic_energy": "F 100%"}, {"frequency_cm-1": 329, "symmetry": "A1g", "relative_intensity": null, "raman_active": true, "kinetic_energy": "F 99%"}, {"frequency_cm-1": 329, "symmetry": "T1u", "relative_intensity": 72, "raman_active": false, "kinetic_energy": "F 96%", "motion": "stretches Sm–F"}, {"frequency_cm-1": 337, "symmetry": "T2g", "relative_intensity": null, "raman_active": true, "kinetic_energy": "F 97%", "motion": "stretches Sm–F"}, {"frequency_cm-1": 343, "symmetry": "T2u", "relative_intensity": null, "raman_active": false, "kinetic_energy": "F 100%", "motion": "stretches Sm–F"}, {"frequency_cm-1": 356, "symmetry": "Eg", "relative_intensity": null, "raman_active": true, "kinetic_energy": "F 95%", "motion": "stretches Sm–F"}, {"frequency_cm-1": 368, "symmetry": "A2g", "relative_intensity": null, "raman_active": false, "kinetic_energy": "F 100%", "motion": "stretches Sm–F"}, {"frequency_cm-1": 389, "symmetry": "T2u", "relative_intensity": null, "raman_active": false, "kinetic_energy": "F 96%", "motion": "stretches Sm–F"}, {"frequency_cm-1": 392, "symmetry": "T1g", "relative_intensity": null, "raman_active": false, "kinetic_energy": "F 94%", "motion": "stretches Sm–F"}, {"frequency_cm-1": 482, "symmetry": "T1u", "relative_intensity": 50, "raman_active": false, "kinetic_energy": "F 99%", "motion": "stretches Sm–F"}, {"frequency_cm-1": 491, "symmetry": "Eg", "relative_intensity": null, "raman_active": true, "kinetic_energy": "F 100%", "motion": "stretches Sm–F"}]}, "ground_state": {"method": "r²SCAN", "program": "our DFT code", "energy_above_hull_meV_per_atom": 0, "magnetic_order_without_4f_moments": "none"}, "notes_on_the_results": {"notes": ["By symmetry, the optical modes are 3A1g + 4Eg + 6T2g, seen in Raman spectra alone; 7T1u, seen in infrared spectra alone; and A2g + 2A2u + 2Eu + 4T1g + 4T2u, seen in neither.", "The Born charges, as means over directions and each element's atoms, are 1.26 for Rb, 3.82 for Sm and −1.27 for F. A line's dipole needn't follow from the mean Born charges, since their principal values run from −2.16 to −0.79 for F. A flat surface's strongest phonon polariton, at which the permittivity is −1, lies at 509 cm⁻¹, and most of its motion is that of lines of higher frequency than the one at 250 cm⁻¹."]}, "run_times": {"this_property": ["Our DFT code, r²SCAN DFPT Γ-point phonons, permittivity and Born charges with their ground state (28 atoms, 3×3×3 k-mesh): 3.0 min on 16 vCPUs (AMD EPYC)."]}}